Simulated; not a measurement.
{"formula": "C12H13BrO3", "space_group": "P2_1", "property": "electric field gradients and quadrupole couplings", "method": {"name": "r²SCAN+rVV10", "program": "dft", "known_error": "In our tests on 74 crystals, 83 quadrupole couplings of various elements lay typically 10% from the measured ones, and within 25% four times in five, though small ones can be far off."}, "notes": ["The gradients are for atoms at rest. Vzz is the tensor's principal value of largest size. A coupling is the size of eQVzz/h, for the isotope's tabulated quadrupole moment Q (Stone, IAEA, INDC(NDS)-0833, 2021). A site's number counts its element's sites in the structure's order.", "Our tests had no ²H. Where water or a CH₃, NH₃ or NH₄ group turns, a measured coupling is an average, and can be far smaller.", "The remaining notes are on the crystal's structure and ground state.", "In a crystal of molecules, the gap in r²SCAN+rVV10 was typically 35 to 45% narrower than by G₀W₀ in our tests."], "caution": "Some of these results are doubtful; see the notes after them.", "values": {"sites": {"C1": {"Vzz_1e21_V_per_m2": 2.68, "asymmetry": 0.31}, "C2": {"Vzz_1e21_V_per_m2": 2.96, "asymmetry": 0.09}, "C3": {"Vzz_1e21_V_per_m2": 0.75, "asymmetry": 0.85}, "C4": {"Vzz_1e21_V_per_m2": -3.41, "asymmetry": 0.86}, "C5": {"Vzz_1e21_V_per_m2": 2.52, "asymmetry": 0.21}, "C6": {"Vzz_1e21_V_per_m2": 3.09, "asymmetry": 0.08}, "C7": {"Vzz_1e21_V_per_m2": 3.42, "asymmetry": 0.16}, "C8": {"Vzz_1e21_V_per_m2": -0.83, "asymmetry": 0.74}, "C9": {"Vzz_1e21_V_per_m2": -3.5, "asymmetry": 0.68}, "C10": {"Vzz_1e21_V_per_m2": 4.18, "asymmetry": 0.25}, "C11": {"Vzz_1e21_V_per_m2": 2.53, "asymmetry": 0.27}, "C12": {"Vzz_1e21_V_per_m2": 3.51, "asymmetry": 0.17}, "H1": {"Vzz_1e21_V_per_m2": 2.8, "asymmetry": 0.01, "isotope": "2H", "quadrupole_coupling_size_MHz": 0.193, "highest_NQR_line_MHz": 0.146}, "H2": {"Vzz_1e21_V_per_m2": 2.88, "asymmetry": 0.07, "isotope": "2H", "quadrupole_coupling_size_MHz": 0.199, "highest_NQR_line_MHz": 0.153}, "H3": {"Vzz_1e21_V_per_m2": 2.62, "asymmetry": 0.03, "isotope": "2H", "quadrupole_coupling_size_MHz": 0.181, "highest_NQR_line_MHz": 0.137}, "H4": {"Vzz_1e21_V_per_m2": 2.73, "asymmetry": 0.04, "isotope": "2H", "quadrupole_coupling_size_MHz": 0.189, "highest_NQR_line_MHz": 0.143}, "H5": {"Vzz_1e21_V_per_m2": 3.54, "asymmetry": 0.16, "isotope": "2H", "quadrupole_coupling_size_MHz": 0.245, "highest_NQR_line_MHz": 0.193}, "H6": {"Vzz_1e21_V_per_m2": 2.8, "asymmetry": 0.06, "isotope": "2H", "quadrupole_coupling_size_MHz": 0.194, "highest_NQR_line_MHz": 0.148}, "H7": {"Vzz_1e21_V_per_m2": 2.84, "asymmetry": 0.07, "isotope": "2H", "quadrupole_coupling_size_MHz": 0.196, "highest_NQR_line_MHz": 0.15}, "H8": {"Vzz_1e21_V_per_m2": 2.51, "asymmetry": 0.05, "isotope": "2H", "quadrupole_coupling_size_MHz": 0.173, "highest_NQR_line_MHz": 0.132}, "H9": {"Vzz_1e21_V_per_m2": 2.8, "asymmetry": 0.01, "isotope": "2H", "quadrupole_coupling_size_MHz": 0.194, "highest_NQR_line_MHz": 0.146}, "H10": {"Vzz_1e21_V_per_m2": 2.81, "asymmetry": 0.07, "isotope": "2H", "quadrupole_coupling_size_MHz": 0.194, "highest_NQR_line_MHz": 0.149}, "H11": {"Vzz_1e21_V_per_m2": 2.59, "asymmetry": 0.06, "isotope": "2H", "quadrupole_coupling_size_MHz": 0.179, "highest_NQR_line_MHz": 0.137}, "H12": {"Vzz_1e21_V_per_m2": 2.82, "asymmetry": 0.06, "isotope": "2H", "quadrupole_coupling_size_MHz": 0.195, "highest_NQR_line_MHz": 0.149}, "H13": {"Vzz_1e21_V_per_m2": 2.66, "asymmetry": 0.07, "isotope": "2H", "quadrupole_coupling_size_MHz": 0.184, "highest_NQR_line_MHz": 0.141}, "O1": {"Vzz_1e21_V_per_m2": -17.7, "asymmetry": 0.88, "isotope": "17O", "quadrupole_coupling_size_MHz": 10.9, "highest_NQR_line_MHz": 2.95}, "O2": {"Vzz_1e21_V_per_m2": 15.7, "asymmetry": 0.91, "isotope": "17O", "quadrupole_coupling_size_MHz": 9.72, "highest_NQR_line_MHz": 2.61}, "O3": {"Vzz_1e21_V_per_m2": -18.7, "asymmetry": 0.9, "isotope": "17O", "quadrupole_coupling_size_MHz": 11.5, "highest_NQR_line_MHz": 3.1}, "Br": {"Vzz_1e21_V_per_m2": 73.0, "asymmetry": 0.09, "Vzz_axis": "towards a neighbouring C", "isotope": "79Br", "quadrupole_coupling_size_MHz": 545, "highest_NQR_line_MHz": 273}}}, "structure": {"cell": {"a": 5.681, "b": 7.561, "c": 12.499, "beta": 100.33}, "sites": [["C", "2a", 0.0151, 0, 0.2008], ["C", "2a", 0.0562, 0.1088, 0.1164], ["C", "2a", 0.0501, 0.6658, 0.2257], ["C", "2a", 0.0776, 0.4556, 0.3897], ["C", "2a", 0.0992, 0.7462, 0.9212], ["C", "2a", 0.1814, 0.5346, 0.7494], ["C", "2a", 0.1765, 0.8454, 0.2352], ["C", "2a", 0.2096, 0.5517, 0.3103], ["C", "2a", 0.2964, 0.7744, 0.8724], ["C", "2a", 0.3257, 0.6508, 0.4963], ["C", "2a", 0.3386, 0.6717, 0.7854], ["C", "2a", 0.3692, 0.6877, 0.3826], ["H", "2a", 0.0279, 0.6109, 0.1438], ["H", "2a", 0.0656, 0.8295, 0.9873], ["H", "2a", 0.1133, 0.9353, 0.6416], ["H", "2a", 0.128, 0.181, 0.7537], ["H", "2a", 0.1001, 0.2214, 0.4583], ["H", "2a", 0.2116, 0.0867, 0.0787], ["H", "2a", 0.2114, 0.4549, 0.6809], ["H", "2a", 0.3218, 0.8443, 0.1873], ["H", "2a", 0.3134, 0.457, 0.2726], ["H", "2a", 0.3247, 0.7714, 0.5438], ["H", "2a", 0.4578, 0.5589, 0.5397], ["H", "2a", 0.4924, 0.6954, 0.747], ["H", "2a", 0.4412, 0.179, 0.624], ["O", "2a", 0.0898, 0.5738, 0.4803], ["O", "2a", 0.1956, 0.2972, 0.4193], ["O", "2a", 0.2775, 0.8585, 0.3481], ["Br", "2a", 0.4844, 0.4555, 0.0693]], "relaxed_in": "r²SCAN+rVV10", "starting_structure": "a measured one from the Crystallography Open Database"}, "ground_state": {"method": "r²SCAN+rVV10", "program": "dft", "energy_above_hull_meV_per_atom": 213, "magnetic_order": "none"}, "notes_on_the_results": {"notes": ["Among the atoms of Br, Vzz lies along 2 different directions.", "By Löwdin's projections, Br's p orbital along the axis of Vzz holds 1.21 electrons, and the two across it 1.94 each on average. These counts move charge from anions to cations, so they compare only between sites with like neighbours, and to about 0.03 electron. In our tests such counts followed large changes of a gradient, but not always those of about 10%.", "Where the asymmetry is near 1, Vzz's sign and axis say little.", "The remaining notes are on the crystal's structure and ground state.", "Its volume ends 7% smaller than in the measured structure from which it began. The calculation leaves out thermal and zero-point expansion."]}, "run_times": {"this_property": ["r²SCAN+rVV10 single point with electric field gradients (58 atoms, 72 k-points): 24 s on 16 vCPUs (AMD EPYC).", "r²SCAN+rVV10 single point (58 atoms, 72 k-points): 36 s on 16 vCPUs (AMD EPYC).", "Together these used 16 vCPU-minutes."]}}